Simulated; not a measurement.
{"material": "amorphous Al₆₅Ca₁₉P₁₆ oxide", "family": "silicate glasses and oxynitrides", "design": {"base": "Al", "second": "Ca", "second_percent": 19, "third": "P", "third_percent": 16, "fourth": null, "fourth_percent": 0, "nitrogen": 0}, "nominal_atomic_percent": {"Al": 25.34, "Ca": 7.41, "O": 61.01, "P": 6.24}, "method": "One cell of this glass, which learned potentials quenched from the melt and DFT then relaxed. One cell's values scatter about the glass's. Springs kept the hot anions from pairing. So fast a quench leaves more disorder than a real glass has, and the composition may really crystallise or unmix. VASP then calculated the cells in r²SCAN+rVV10 at one k-point, without spin. A cell counts as relaxed if no force is over 0.15 eV/Å. A learned potential proposes how the ions follow a strain or a field, and directions in which it slides are pinned. That can leave one cell's modulus a fifth too high. The moduli are Voigt's averages, an upper bound. Neighbours are counted within 1.32 times the cation's usual distance to its three nearest anions, and their means are over the cations. The mean bond length averages each kind of bond's median. The formation energy is from the elements' crystals and molecules, whose runs had their own cutoff and k-meshes, with no correction. The electrons' responses are plain r²SCAN's. The spectrum is of independent electrons on a finer mesh, with the empty bands raised by HSE06's shift. Tauc's line is fitted where α is 30,000 to 200,000 per cm, and no gap is given where it ends well below the cells' lowest transitions. The index is at 633 nm, from ε∞ in a finite field, with that spectrum's dispersion.", "check_against_measurements": {"summary": "Against measurements on dense films and bulk glasses of oxides and oxynitrides, this method's mean error, and its root-mean-square error in a change, were: density 1% low and 5% (45 cases); Young's modulus 18% low and 21% (29 cases); index 1% high and 3% (34 cases); dielectric constant κ 3% low and 37% (76 cases); Tauc gap 13% low and 23% (31 cases, and 1 with no value). Over amorphous materials of all sorts, they were 1% high and 2% for 50 bond lengths, and 1% high and 13% for 53 coordination numbers. No formation energy or thermal conductivity was compared.", "properties": {"density": {"bar": "met", "least_change_taken_as_resolved": "12%"}, "Young's modulus": {"bar": "missed, with an error in a change of 21% (23% among films), against a bar of 11% and 64% for predicting no change", "least_change_taken_as_resolved": "26%"}, "refractive index": {"bar": "missed, with an error in a change of 4.1% among films, against a bar of 3.5% and 19% for predicting no change", "least_change_taken_as_resolved": "7%"}, "dielectric constant κ": {"bar": "missed, with an error in a change of 37% (45% among films), against a bar of 15% and 90% for predicting no change", "least_change_taken_as_resolved": "57%"}, "Tauc gap": {"bar": "missed, with an error in a change of 23%, against a bar of 9% and 39% for predicting no change", "least_change_taken_as_resolved": "26%"}, "mean bond length": {"bar": "missed, with an error in a change of 2.7% among films, against a bar of 2% and 22% for predicting no change", "least_change_taken_as_resolved": "4%"}, "mean coordination number": {"bar": "missed, with an error in a change of 13% (15% among films), against a bar of 10% and 69% for predicting no change", "least_change_taken_as_resolved": "17%"}}}, "atoms_in_the_cell": {"Al": 26, "Ca": 7, "O": 61, "P": 6}, "density_g_per_cm3": 2.949, "youngs_modulus_gpa": 105.454, "mean_coordination": 4.692, "mean_bond_length_angstrom": 1.916, "formation_energy_ev_per_atom": -3.121, "static_dielectric_constant": 8.93, "refractive_index": 1.64, "tauc_gap_ev": 5.933, "bulk_modulus_gpa": 90.489, "shear_modulus_gpa": 40.38, "electronic_dielectric_constant": 2.649, "hse06_gap_between_levels_at_gamma_ev": 5.645, "failures": [], "structure_from_the_learned_potential": {"cubic_cell_side_angstrom": 10.651, "positions_angstrom": {"Al": [[0.899, 1.988, 4.193], [8.868, 9.195, 10.156], [0.787, 8.573, 8.82], [5.502, 4.127, 6.462], [4.866, 7.129, 2.813], [7.826, 0.379, 3.084], [5.083, 1.044, 7.239], [9.332, 8.32, 6.334], [6.295, 9.279, 0.787], [3.467, 5.122, 1.362], [0.975, 0.574, 9.598], [7.415, 6.274, 5.334], [0.847, 3.285, 9.045], [3.505, 9.734, 9.426], [3.874, 4.228, 8.842], [10.556, 2.014, 6.656], [8.174, 3.43, 1.716], [3.85, 1.961, 4.491], [2.138, 0.121, 6.624], [3.511, 6.723, 7.425], [5.39, 4.07, 3.328], [7.395, 6.402, 2.425], [0.683, 2.977, 1.369], [1.833, 6.016, 9.573], [4.564, 7.283, 10.366], [5.021, 0.943, 2.319]], "Ca": [[0.006, 6.056, 1.227], [6.157, 8.769, 7.957], [7.813, 3.106, 8.44], [8.281, 3.249, 4.674], [1.97, 10.255, 2.103], [10.143, 5.666, 7.829], [2.455, 5.021, 4.692]], "O": [[8.861, 9.661, 3.566], [8.927, 7.346, 2.431], [4.08, 7.825, 8.698], [6.38, 10.474, 2.156], [0.428, 5.541, 5.8], [2.572, 9.401, 5.464], [4.599, 0.032, 8.508], [2.388, 2.872, 4.295], [0.615, 5.992, 3.413], [2.32, 10.542, 10.507], [10.266, 7.95, 7.72], [7.128, 4.466, 2.851], [6.396, 6.672, 3.94], [8.795, 9.529, 1.225], [5.025, 8.909, 5.961], [6.275, 7.692, 1.715], [3.5, 5.484, 10.076], [4.523, 5.205, 7.504], [8.768, 7.393, 10.027], [4.656, 3.831, 5.004], [1.942, 4.289, 1.458], [7.081, 4.738, 6.104], [8.664, 1.692, 6.764], [0.59, 2.143, 10.402], [4.663, 9.077, 0.097], [0.885, 0.804, 5.537], [9.824, 3.914, 1.528], [4.986, 1.582, 0.654], [5.394, 2.287, 3.369], [5.841, 2.621, 7.249], [3.616, 0.59, 3.235], [8.939, 10.0, 6.297], [3.72, 1.121, 6.114], [6.704, 0.164, 7.053], [2.487, 3.367, 8.522], [8.068, 5.254, 8.982], [2.097, 9.57, 8.126], [3.438, 7.041, 5.698], [1.237, 7.526, 10.184], [8.935, 5.661, 4.498], [0.525, 4.902, 9.795], [7.444, 0.817, 4.798], [3.846, 6.89, 1.288], [10.343, 2.895, 5.082], [0.291, 8.749, 2.289], [7.8, 7.484, 6.506], [7.202, 9.582, 9.921], [1.936, 6.26, 7.882], [4.975, 3.99, 1.275], [8.286, 1.963, 2.64], [10.379, 9.887, 9.594], [5.233, 3.372, 9.545], [7.114, 2.939, 0.322], [4.195, 5.397, 3.069], [6.265, 6.806, 9.779], [0.777, 1.606, 2.489], [7.779, 5.627, 0.785], [1.006, 1.208, 7.923], [3.971, 8.36, 3.682], [10.171, 3.334, 7.869], [10.2, 7.734, 4.929]], "P": [[7.927, 0.456, 6.2], [5.565, 2.937, 0.301], [10.404, 6.232, 4.636], [7.694, 6.271, 10.036], [9.459, 8.808, 2.44], [3.782, 8.518, 5.213]]}}, "structure_relaxed_by_dft": {"cubic_cell_side_angstrom": 10.648, "positions_angstrom": {"Al": [[0.895, 1.985, 4.193], [8.871, 9.185, 10.144], [0.797, 8.573, 8.811], [5.489, 4.125, 6.454], [4.873, 7.128, 2.809], [7.82, 0.376, 3.088], [5.081, 1.043, 7.232], [9.332, 8.322, 6.33], [6.292, 9.274, 0.782], [3.47, 5.125, 1.364], [0.974, 0.578, 9.596], [7.41, 6.27, 5.325], [0.834, 3.29, 9.047], [3.506, 9.743, 9.427], [3.87, 4.218, 8.844], [10.55, 2.013, 6.654], [8.177, 3.428, 1.717], [3.849, 1.974, 4.494], [2.134, 0.115, 6.621], [3.504, 6.711, 7.423], [5.391, 4.071, 3.324], [7.398, 6.398, 2.416], [0.688, 2.974, 1.372], [1.827, 6.013, 9.576], [4.56, 7.276, 10.354], [5.016, 0.935, 2.329]], "Ca": [[10.646, 6.045, 1.229], [6.15, 8.772, 7.948], [7.8, 3.098, 8.437], [8.277, 3.246, 4.67], [1.973, 10.236, 2.11], [10.143, 5.667, 7.82], [2.456, 5.028, 4.674]], "O": [[8.858, 9.655, 3.562], [8.929, 7.341, 2.439], [4.078, 7.818, 8.687], [6.377, 10.466, 2.157], [0.436, 5.539, 5.795], [2.571, 9.391, 5.465], [4.608, 0.031, 8.505], [2.377, 2.877, 4.306], [0.608, 5.985, 3.41], [2.318, 10.544, 10.504], [10.269, 7.956, 7.714], [7.129, 4.469, 2.845], [6.396, 6.67, 3.931], [8.81, 9.509, 1.219], [5.028, 8.934, 5.942], [6.28, 7.692, 1.708], [3.497, 5.482, 10.071], [4.512, 5.192, 7.502], [8.759, 7.386, 10.01], [4.645, 3.825, 4.997], [1.948, 4.279, 1.454], [7.066, 4.736, 6.092], [8.661, 1.689, 6.766], [0.586, 2.145, 10.4], [4.659, 9.075, 0.093], [0.879, 0.794, 5.53], [9.827, 3.91, 1.532], [4.978, 1.587, 0.669], [5.395, 2.289, 3.367], [5.834, 2.621, 7.242], [3.605, 0.597, 3.244], [8.93, 9.996, 6.3], [3.713, 1.122, 6.113], [6.7, 0.167, 7.047], [2.476, 3.361, 8.533], [8.061, 5.249, 8.971], [2.103, 9.573, 8.122], [3.456, 7.045, 5.7], [1.24, 7.53, 10.178], [8.935, 5.656, 4.506], [0.512, 4.906, 9.793], [7.45, 0.812, 4.799], [3.851, 6.892, 1.286], [10.337, 2.893, 5.08], [0.295, 8.747, 2.306], [7.801, 7.484, 6.495], [7.204, 9.585, 9.917], [1.929, 6.254, 7.882], [4.975, 3.995, 1.281], [8.278, 1.959, 2.639], [10.379, 9.889, 9.584], [5.219, 3.361, 9.553], [7.106, 2.942, 0.331], [4.199, 5.4, 3.072], [6.262, 6.799, 9.772], [0.783, 1.603, 2.488], [7.783, 5.627, 0.778], [0.996, 1.205, 7.919], [3.967, 8.356, 3.679], [10.161, 3.337, 7.867], [10.198, 7.725, 4.928]], "P": [[7.925, 0.456, 6.202], [5.561, 2.938, 0.311], [10.401, 6.224, 4.636], [7.689, 6.264, 10.025], [9.46, 8.8, 2.441], [3.784, 8.521, 5.206]]}}, "run_times": ["melt and quench on the learned potential PET-MAD-S 1.6 (with VASP's single points, to correct its pressure), 6 runs (100 to 102 atoms): 4,630 to 6,630 s each on 4 vCPUs (AMD EPYC, Intel Xeon).", "r²SCAN+rVV10 relaxation in VASP, 6 runs (100 to 102 atoms): 200 to 934 s each on 16 vCPUs (AMD EPYC, Intel Xeon).", "r²SCAN response to a field in VASP, 4 runs (100 to 102 atoms): 664 to 2,480 s each on 16 vCPUs (AMD EPYC, Intel Xeon).", "r²SCAN+rVV10 force constants in VASP, 4 runs (100 to 102 atoms): 351 to 1,904 s each on 16 vCPUs (AMD EPYC, Intel Xeon).", "r²SCAN+rVV10 elastic constants in VASP, 6 runs (100 to 102 atoms): 884 to 1,880 s each on 16 vCPUs (AMD EPYC).", "HSE06 levels in VASP, 4 runs (100 to 102 atoms): 146 to 234 s each on 16 vCPUs (AMD EPYC, Intel Xeon).", "r²SCAN optical spectrum in VASP, 4 runs (100 to 102 atoms): 593 to 874 s each on 16 vCPUs (AMD EPYC)."]}